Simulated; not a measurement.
{"formula": "SrNiIrO6", "space_group": "P312", "property": "orbital make-up of the electronic states", "method": {"name": "r²SCAN+U (U = 2.4 eV on Ni), with Löwdin's projections of the states", "program": "our DFT code", "known_error": "In our tests on eleven compounds of Cr to Ni, VASP's U, which acts on other orbitals than our DFT code's, gave the d states 1 to 9 points more of the valence edge, in one made the lowest empty state another band's, and moved the d states' centre up by up to 0.4 eV and the anion's p down by up to 0.6 in the five where those were compared, while another choice of orbitals often changes a share by 10 to 60% of itself."}, "notes": ["Our DFT code projects the states on free atoms' orbitals, made orthogonal by Löwdin's method, and our own script averages over energy, so counts and shares are approximate.", "A shell's centre is the mean energy of the middle 80% of its filled states, over all its element's atoms, and its marks are the means around their 10% and 90% points. Its count includes its share of the bonds, so a formally empty shell has one too.", "What a shell has below the lowest energy that is counted, as in the 2s bands of N, O and F, is left out, so its count can be short.", "Energies are from the valence-band top, and states are counted down to −12 eV. A shell may have gaps between its marks, so its centre is a mean and needn't be a level. Weight in a distant band can pull a mark far out, and the centre too.", "The U lowers the filled states of the shell that it acts on and raises the empty ones, so these figures depend on its size.", "The shares of the highest filled and the lowest empty state are means over any states that are degenerate with them. Those within 0.3 eV can differ, since a flatter band nearby can outweigh that state.", "The rest of the states lies in shells that aren't named, such as most elements' outer s, or in no orbital, as between the atoms. Most metals' empty p shells aren't projected on, so their neighbours' counts and shares take in part of that weight.", "The empty d shell of Sr is projected on for the shares, and not for the counts.", "The d shell of Sr is wide enough to take in part of the neighbours' states, so its weight in the filled states can be too high.", "These states are calculated without spin–orbit coupling, which would split Ir 5d.", "The remaining notes are on the crystal's structure and ground state.", "The magnetic orders were compared without spin–orbit coupling, which is strong on Ir, and can change which is lowest.", "r²SCAN+U can choose the wrong magnetic order, or give one to a crystal that really has none."], "caution": "The crystal's structure or ground state is in some doubt; see the notes after the results.", "values": {"filled_shells": {"Ni 3d": {"electrons_per_atom": 7.9, "centre_eV": -4.21, "lower_mark_eV": -6.3, "upper_mark_eV": -1.8}, "Ir 5d": {"electrons_per_atom": 6.0, "centre_eV": -4.91, "lower_mark_eV": -6.9, "upper_mark_eV": -0.4}, "O 2p": {"electrons_per_atom": 4.9, "centre_eV": -3.24, "lower_mark_eV": -6.4, "upper_mark_eV": -0.9}}, "shares_within_0.3_eV_of_the_valence_band_top_percent": {"O 2p": 59, "Ir 5d": 34, "Ni 3d": 4, "Sr 4d": 1, "the rest": 2}, "shares_within_0.3_eV_of_the_conduction_band_bottom_percent": {"O 2p": 47, "Ir 5d": 36, "Ni 3d": 13, "Sr 4d": 2, "the rest": 3}, "shares_of_the_highest_filled_state_percent": {"O 2p": 62, "Ir 5d": 32, "Ni 3d": 4, "the rest": 2}, "shares_of_the_lowest_empty_state_percent": {"O 2p": 43, "Ir 5d": 41, "Ni 3d": 10, "Sr 4d": 3, "the rest": 3}}, "structure": {"cell": {"a": 5.007, "c": 5.425}, "sites": [["Sr", "1a", 0, 0, 0], ["Ni", "1d", "1/3", "2/3", 0.5], ["Ir", "1f", "2/3", "1/3", 0.5], ["O", "6l", 0.3677, -0.0084, 0.6923]], "relaxed_in": "r²SCAN+U (U = 2.4 eV on Ni)", "starting_structure": "a calculated one from the Alexandria database"}, "ground_state": {"method": "r²SCAN+U", "program": "our DFT code", "energy_above_hull_meV_per_atom": 54, "magnetic_order": "antiferromagnetic"}, "notes_on_the_results": {"notes": ["The remaining notes are on the crystal's structure and ground state.", "In its magnetic order, a distortion shifts atoms by up to 0.01 Å, which is averaged out in the structure that is given.", "The crystal has moments on Ir, which has no U, and in our tests on such compounds the gap in r²SCAN+U was typically a third of HSE06's."]}, "run_times": {"this_property": ["Our DFT code, r²SCAN+U single point with density of states, 2 runs (36 atoms, 100 k-points, 384-point k-mesh for the density of states, spin-polarised): 12 to 17 min each on 16 vCPUs (AMD EPYC).", "Of these, the runs added for the analysis of the shells (methods run: r²SCAN+U) used 4.5 vCPU-hours.", "Of these, the runs added for the analysis of the band edges (methods run: r²SCAN+U) used 3.3 vCPU-hours.", "A calculation may also rest on runs that weren't added for it."]}}